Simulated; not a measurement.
{"formula": "Ti2Au3Zn", "space_group": "P-3m1", "property": "magnetic ground state among collinear orders", "method": {"name": "r²SCAN", "program": "dft", "known_error": "On metals with no moment on V to Ni or in an f shell in our tests, it told rightly whether a magnet has a net moment or is an antiferromagnet in 4 of 7, gave moments to 7 of 18 that have no magnetic order, and made weak magnets' moments several times too large. Its competing phases and elements may have used any of our builds. Put on one zero, their energies agreed within 0.13 meV per atom in nine of ten, but about one magnetic run in fifty ended in another state."}, "notes": ["The moments are spins alone, and a site's is that within a sphere whose radius is about 0.4 of its atom's shortest bond.", "A label such as Ti1 counts that element's sites, in the structure's order.", "The values with spin–orbit coupling rest on a further run, with no atom moved and the spins started along c. All the others leave it out.", "The polarisation is averaged over about 0.1 eV.", "r²SCAN can give a metal moments that are too large, or that the real one lacks, and can choose the wrong order."], "caution": "Some of these results are doubtful; see the notes after them.", "structure": {"cell": {"a": 4.547, "c": 11.109}, "sites": [["Ti", "1a", 0, 0, 0], ["Ti", "1b", 0, 0, 0.5], ["Ti", "2d", "1/3", "2/3", 0.1447], ["Au", "2c", 0, 0, 0.2523], ["Au", "2d", "1/3", "2/3", 0.4017], ["Au", "2d", "1/3", "2/3", 0.8862], ["Zn", "2d", "1/3", "2/3", 0.6458]], "relaxed_in": "r²SCAN", "starting_structure": "a calculated one from the Alexandria database"}, "values": {"magnetic_order": "ferromagnetic", "kind_of_order_is_decided_in_this_method": true, "net_moment_μB_per_formula_unit": 1.49, "magnetisation_T": 0.17, "site_moments_μB": {"Ti1": 1.13, "Ti2": -0.13, "Ti3": 0.62, "Au1": 0.04, "Au3": 0.05}, "spin_polarisation_at_fermi_level_percent": 34, "with_spin_orbit": {"sizes_of_spin_moments_μB": {"Ti": {"from": 0.07, "to": 1.13}}, "net_spin_moment_μB_per_formula_unit": 1.49}, "without_it_on_the_same_k_points": {"sizes_of_spin_moments_μB": {"Ti": {"from": 0.13, "to": 1.13}}, "net_spin_moment_μB_per_formula_unit": 1.5}, "list_of_orders": [{"order": "parallel spins", "energy_meV_per_magnetic_atom": 0}, {"order": "spins opposed in none of the Ti1–Ti3 pairs at 3.08 Å and all of the Ti3–Ti3 pairs at 8.32 Å", "energy_meV_per_magnetic_atom": 7.4}, {"order": "spins opposed in 1/6 of the Ti1–Ti3 pairs at 3.08 Å and 2/3 of the Ti3–Ti3 pairs at 8.32 Å", "energy_meV_per_magnetic_atom": 11.6}]}, "ground_state": {"method": "r²SCAN", "program": "dft", "energy_above_hull_meV_per_atom": 67}, "notes_on_the_results": {"notes": ["By their coarse meshes of k-points, the list's energies can be several meV off.", "The crystal's relaxation moved far from the starting structure.", "This is the lowest state found from 12 collinear starts. The list's distances and energies, per magnetic atom, are from rougher runs with fewer k-points, on the structure relaxed from parallel spins. With the full k-points, and relaxed only where that promised a gain, the best other state lies 6.8 meV per magnetic atom higher. The list leaves out further states, from +22 up. The atoms that count as magnetic here are 3/4 of the Ti."]}}